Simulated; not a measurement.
{"formula": "SiP2", "space_group": "Pa-3", "property": "relaxed structure and ground state", "method": {"name": "vdW-DF-cx", "program": "VASP 6.6.1", "in_general": "The crystal is relaxed with density functional theory in VASP, a plane-wave PAW code, using vdW-DF-cx, a nonlocal van der Waals functional, with spin. DFT starts from a learned potential's guess (PET-MAD or PET-OMat) where that lies near the starting structure, and from the starting structure too where the guess goes far. A few collinear magnetic orders are tried wherever a moment survives, and the relaxation keeps the starting symmetry unless such an order lowers it. All this is at 0 K, for perfectly ordered crystals, without zero-point energy, spin–orbit coupling or a Hubbard U. VASP gives the energies, forces and stresses, and our own optimiser moves the atoms and the cell, with the stress corrected for the finite cutoff."}, "structure": {"cell": {"a": 5.715}, "sites": [["Si", "4a", 0, 0, 0], ["P", "8c", 0.3905, 0.3905, 0.3905]], "relaxed_in": "vdW-DF-cx", "starting_structure": "a measured one from the Crystallography Open Database", "before_relaxation": {"space_group": "Pa-3", "cell": {"a": 5.691}, "sites": [["Si", "4a", 0, 0, 0], ["P", "8c", 0.3906, 0.3906, 0.3906]]}}, "values": {"volume_Å3_per_atom": 15.55, "density_g_per_cm3": 3.2, "formation_energy_eV_per_atom": -0.198, "band_gap_eV": 0.0, "magnetic_order": "none"}, "measured": ["Measured at an unlisted temperature: a = 5.691 Å (Zeitschrift für Kristallographie 167, 1, 1984; COD 8104412). The relaxed volume is 1.3% larger. In the measured cell, the relaxed fractional coordinates put every atom within 0.01 Å of its measured place."], "notes_on_the_results": {"notes": ["Relaxed SiP₂: space group Pa-3, 12 atoms in the primitive cell, 15.55 Å³ per atom, 3.20 g/cm³", "Neighbours: Si has 6 P at 2.40 Å [SiP₆ octahedron, angles 86 to 94°]. P has 1 P at 2.17 Å and 3 Si at 2.40 Å.", "Formation energy: −0.198 eV per atom, from Si (space group Fd-3m) and black P (space group Cmce; measured enthalpies start from red P or else from white P, which lies higher).", "Magnetism: no moments survive from a start with parallel spins.", "Band gap (vdW-DF-cx): none, so it is a metal. Its electrons could fill whole bands, but these overlap the next by at least 0.79 eV. The density of states at the Fermi level, averaged over about 0.1 eV, is 0.14 per eV per atom."]}, "run_times": {"this_calculation": ["VASP, vdW-DF-cx single point, 2 runs (12 atoms): 20 s (32 k-points, spin-polarised, light settings) and 20 s (250 k-points) on 16 vCPUs.", "The learned potential PET-OMat, finite-difference Hessian to precondition DFT's relaxation (12 atoms): 11 s on 4 vCPUs (AMD EPYC).", "VASP, vdW-DF-cx relaxation (12 atoms, 108 k-points, 3 steps): 43 s on 16 vCPUs (AMD EPYC).", "VASP, vdW-DF-cx single point with band energies (12 atoms, 250 k-points, bands at 65 k-points): 51 s on 16 vCPUs (AMD EPYC).", "Together these used 36 vCPU-minutes."]}}